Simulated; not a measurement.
{"formula": "BaO", "space_group": "P6_3/mmc", "property": "point defect", "of": {"defect": "S on O's site"}, "method": {"name": "DD-RSH-CAM supercell at one k-point, with the atoms held where r²SCAN left them after a search in PBEsol, and corrected for its size", "program": "VASP 6.6.1, with our DFT code for the band gap and the permittivities, and pydefect 0.10.1 for the correction", "known_error": "This sort of defect wasn't checked systematically, but donors' levels deeper than 0.1 eV were 0.4 eV from measured ones on average, and anion vacancies' 0.2 eV."}, "notes": ["Charges from +2 to −2 were calculated, in a supercell of 48 atoms whose images lie 10.1 Å apart. There, at one mean-value k-point, away from Γ, VASP relaxed 15 defect structures with PBEsol, and then, with r²SCAN, the best at each charge that the defect held. A relaxation stops, often at its first step in the second functional, once it is predicted to gain under 4 meV more in the first or 8 meV in the second, and that gain is counted. One that runs out of steps may have up to 50 meV left. The size correction (after Kumagai and Oba) uses a static permittivity of 16 to 38 by axis.", "VASP then ran DD-RSH-CAM on four of the defect's structures and on the perfect cell, with the atoms held. Those are the states that were stable in r²SCAN or might become so, and the hybrid hasn't tested any other charge. The valence-band top is the perfect cell's highest level, moved by r²SCAN's step from its k-point to the true top, and the gap of 4.9 eV is DD-RSH-CAM's by our DFT code. DD-RSH-CAM's share of exact exchange falls from 100% at short range to 24% at long range, which is the inverse of the crystal's electronic permittivity, and is half way between at 0.4 Å.", "An electron that might trap itself beside it wasn't sought. Only the nearest neighbours are listed, so longer bonds may be left out.", "In our tests on nine oxides of Zn, Cd or main-group metals, DD-RSH-CAM's gap was always wider than the measured one, by 0.7 eV on average. So this gap may be too wide, and levels may lie nearer one edge or both than is given.", "The remaining notes are on the crystal's structure and ground state.", "A real form can lie above another if it is made at high pressure or temperature. DFT can also misrank two forms, as r²SCAN puts rutile above anatase, and hcp Co above bcc.", "The gap in r²SCAN is typically 20 to 30% too narrow, by our tests."], "caution": "Some of these results are doubtful; see the notes after them.", "values": {"host_band_gap_eV": 4.94, "stable_charges": [2, 0], "transition_levels": [{"charges": "+2/0", "above_valence_band_eV": 1.65, "below_conduction_band_eV": 3.29}]}, "structure": {"cell": {"a": 3.787, "c": 6.616}, "sites": [["Ba", "2c", "1/3", "2/3", 0.25], ["O", "2a", 0, 0, 0]], "relaxed_in": "r²SCAN", "starting_structure": "a calculated one from the Materials Project"}, "ground_state": {"method": "r²SCAN", "program": "our DFT code", "energy_above_hull_meV_per_atom": 15, "magnetic_order": "none"}, "notes_on_the_results": {"notes": ["As the Fermi level rises through the gap, the defect's charge goes from +2 to 0. (+2/0) lies 1.65 eV above the valence-band top and 3.29 eV below the conduction-band bottom. It takes more than one electron at once (negative U), and there the charge +1 lies 0.39 eV higher. No negative state was found to be stable in the gap.", "Counting from the valence-band top, the study from r²SCAN's energies, in HSE06's gap of 3.8 eV, has (+2/0) at 0.74 eV. That puts (+2/0) 3.06 eV below HSE06's conduction-band bottom.", "At a charge of 0, it has 6 Ba at 2.95 Å and 2 O at 3.35 Å, where O had 6 Ba at 2.74 Å and 2 O at 3.31 Å. At a charge of +2, it has 2 O at 1.73 to 3.37 Å and 3 Ba at 2.93 Å, where O had 6 Ba at 2.74 Å and 2 O at 3.31 Å, and lies 0.4 Å off the site, and one O atom has moved 1.2 Å towards the defect's site.", "At a charge of +2, DD-RSH-CAM leaves a force of 1.0 eV/Å, net of any in the perfect cell, on an atom, so that state might gain up to some tenths of an eV by relaxing.", "The remaining notes are on the crystal's structure and ground state.", "The crystal lies 15 meV per atom above another structure of this formula, a measured one (COD 9008599) in space group Fm-3m."]}, "run_times": {"this_property": ["Our DFT code, r²SCAN DFPT permittivity and Born charges with their ground state (4 atoms, 196 k-points, 196-point k-mesh for the density and further k-points of its own for the field's response): 11 s on 4 vCPUs (AMD EPYC).", "Our DFT code, RPA@r²SCAN dielectric matrix at one q-point with its ground state (4 atoms, 2×2×2 k-mesh, 738 empty bands, 150 eV screening cutoff): 7 s on 4 vCPUs (AMD EPYC).", "Our DFT code, DD-RSH-CAM single point (4 atoms, 144 k-points): 13 s on 16 vCPUs (AMD EPYC).", "Our DFT code, DD-RSH-CAM's screened stand-in single point with band energies (4 atoms, 144 k-points, bands at 1 k-point): 15 s on 16 vCPUs (AMD EPYC).", "Our DFT code, r²SCAN single point (4 atoms, 144 k-points): 4 s on 4 vCPUs (Intel Xeon).", "Our DFT code, HSE06 single point with band energies (4 atoms, 144 k-points, bands at 1 k-point): 7 s on 16 vCPUs (AMD EPYC).", "Our DFT code, r²SCAN single point with band energies (4 atoms, 320 k-points, bands at 4 k-points): 7 s on 4 vCPUs (Intel Xeon Platinum 8259CL).", "Our DFT code, r²SCAN DFPT Γ-point phonons, permittivity and Born charges with their ground state (4 atoms, 196 k-points, 196-point k-mesh for the density and further k-points of its own for the field's response): 15 s on 4 vCPUs (Intel Xeon 6975P-C).", "pydefect, finite-size charge corrections, 23 runs: 2 to 6 s each on 4 vCPUs, summing to 62 s.", "Its runs, timed or not, include those on the perfect crystal, and the semilocal search for the defect's structures."]}}